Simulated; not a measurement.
{"series": "Wet etching by water, with 2 further water molecules: SiF₃ bound to N", "what_changes": "the group that leaves", "about": "These values are gathered from the members' own records, and the series may have further members that aren't given here. A pair of members is compared in the methods that have both. The methods disagree on it if two put it in opposite orders, each by more than any stated margin, and it's otherwise too close to tell if one is within that margin. Signs are counted likewise. A percentage is null where the mean size is within the margin. Agreement between methods doesn't show that they're right.", "quantities": [{"quantity": "the free-energy barrier at 25 °C, in kJ/mol, as the largest rise from the separate reactants, their complex or an intermediate", "methods_and_checks": ["Each cluster is a free molecule, whose name gives the bond that breaks after a dash, or as atoms 1 and 2 of its SMILES, and one step's rate isn't a film's etch rate. The functionals' values are def2-TZVPD single points by PySCF 2.15.1, in SMD water unless another continuum is named, on B3LYP-D4's structures, which a learned potential proposed, and with B3LYP-D4's vibrations. Any CCSD(T) is Psi4 1.11's DLPNO, with MP2's correction to the basis limit and ωB97M-V's solvation. The separate reactants are the cluster alone, and the etchant with its waters, each at 1 mol/L but for water, which is pure. Every method's barrier is along the path whose top is the lowest found by ωB97M-V, though it may start from a minimum beside that path, and every method's highest free energy is on that same path, which needn't be the lowest by the other methods. These calculations missed their check against measurements. ωB97M-V's barriers are 13 kJ/mol (17%) off on average for molecules in water, and order 49 of 53 clearly different pairs rightly, but its differences are about as far off as the measured ones are large. Against films' etch rates it's 27 kJ/mol (30%) off for Si, Ge and their compounds, and 44 (54%) too low for metals' oxides. It orders only 24 of 35 clear pairs of films rightly, and wrongly makes nitride faster than silica in dilute HF, and Ge slower than Si in H₂O₂."], "members": [{"member": "SiF₃–NHSiH₃", "note": "Associative.", "ωB97M-V": 41.0, "LC-ωPBE-D3(BJ)": 44.5, "CCSD(T)": 53.7, "ωB97M-V in C-PCM": 47.8}, {"member": "SiF₃–N(SiH₃)₂", "note": "Associative.", "ωB97M-V": 40.9, "PBE0-D3(BJ)": 48.1, "r²SCAN-D4": 36.7, "LC-ωPBE-D3(BJ)": 44.6, "CCSD(T)": 55.3, "ωB97M-V in C-PCM": 46.0}]}, {"quantity": "the path's highest free energy above the separate reactants at 25 °C, in kJ/mol", "methods_and_checks": ["Each cluster is a free molecule, whose name gives the bond that breaks after a dash, or as atoms 1 and 2 of its SMILES, and one step's rate isn't a film's etch rate. The functionals' values are def2-TZVPD single points by PySCF 2.15.1, in SMD water unless another continuum is named, on B3LYP-D4's structures, which a learned potential proposed, and with B3LYP-D4's vibrations. Any CCSD(T) is Psi4 1.11's DLPNO, with MP2's correction to the basis limit and ωB97M-V's solvation. The separate reactants are the cluster alone, and the etchant with its waters, each at 1 mol/L but for water, which is pure. Every method's barrier is along the path whose top is the lowest found by ωB97M-V, though it may start from a minimum beside that path, and every method's highest free energy is on that same path, which needn't be the lowest by the other methods. These calculations missed their check against measurements. ωB97M-V's barriers are 13 kJ/mol (17%) off on average for molecules in water, and order 49 of 53 clearly different pairs rightly, but its differences are about as far off as the measured ones are large. Against films' etch rates it's 27 kJ/mol (30%) off for Si, Ge and their compounds, and 44 (54%) too low for metals' oxides. It orders only 24 of 35 clear pairs of films rightly, and wrongly makes nitride faster than silica in dilute HF, and Ge slower than Si in H₂O₂."], "members": [{"member": "SiF₃–NHSiH₃", "ωB97M-V": 41.0, "LC-ωPBE-D3(BJ)": 44.5, "CCSD(T)": 53.7, "ωB97M-V in C-PCM": 47.8}, {"member": "SiF₃–N(SiH₃)₂", "ωB97M-V": 40.9, "PBE0-D3(BJ)": 48.1, "r²SCAN-D4": 36.7, "LC-ωPBE-D3(BJ)": 44.6, "CCSD(T)": 55.3, "ωB97M-V in C-PCM": 46.0}]}, {"quantity": "the free energy of the whole reaction with the neutral reagent, between separate molecules with no explicit water at 25 °C, in kJ/mol", "methods_and_checks": ["Each cluster is a free molecule, whose name gives the bond that breaks after a dash, or as atoms 1 and 2 of its SMILES, and one step's rate isn't a film's etch rate. The functionals' values are def2-TZVPD single points by PySCF 2.15.1, in SMD water unless another continuum is named, on B3LYP-D4's structures, which a learned potential proposed, and with B3LYP-D4's vibrations. Any CCSD(T) is Psi4 1.11's DLPNO, with MP2's correction to the basis limit and ωB97M-V's solvation. The separate reactants are the cluster alone, and the etchant with its waters, each at 1 mol/L but for water, which is pure.", "Against eight measured equilibria, ωB97M-V's net reactions are 28 kJ/mol (109%) too favourable for the four in which HF replaces a borate's OH, and 6 (47%) off on average for the rest."], "members": [{"member": "SiF₃–NHSiH₃", "ωB97M-V": -30.4, "PBE0-D3(BJ)": -28.5, "r²SCAN-D4": -34.3, "LC-ωPBE-D3(BJ)": -26.5, "CCSD(T)": -30.7, "ωB97M-V in C-PCM": -35.9}, {"member": "SiF₃–N(SiH₃)₂", "ωB97M-V": -38.2, "PBE0-D3(BJ)": -36.5, "r²SCAN-D4": -42.2, "LC-ωPBE-D3(BJ)": -33.6, "CCSD(T)": -39.1, "ωB97M-V in C-PCM": -42.2}], "agreement": {"margin": 4.0, "all methods": {"on_each_member's_sign": {"agree": 2, "disagree": 0}, "on_each_pair's_order": {"agree": 1, "disagree": 0}}, "PBE0-D3(BJ) against ωB97M-V": {"on_each_member's_sign": {"agree": 2, "disagree": 0}, "on_each_pair's_order": {"agree": 1, "disagree": 0}, "mean_difference": 1.8, "mean_absolute_difference_as_percent_of_the_mean_size": 5.2, "mean_absolute_difference_in_changes_between_members_as_percent_of_their_mean_size": 2.6}, "r²SCAN-D4 against ωB97M-V": {"on_each_member's_sign": {"agree": 2, "disagree": 0}, "on_each_pair's_order": {"agree": 1, "disagree": 0}, "mean_difference": -3.95, "mean_absolute_difference_as_percent_of_the_mean_size": 11.5, "mean_absolute_difference_in_changes_between_members_as_percent_of_their_mean_size": 1.3}, "LC-ωPBE-D3(BJ) against ωB97M-V": {"on_each_member's_sign": {"agree": 2, "disagree": 0}, "on_each_pair's_order": {"agree": 1, "disagree": 0}, "mean_difference": 4.25, "mean_absolute_difference_as_percent_of_the_mean_size": 12.4, "mean_absolute_difference_in_changes_between_members_as_percent_of_their_mean_size": 9.0}, "CCSD(T) against ωB97M-V": {"on_each_member's_sign": {"agree": 2, "disagree": 0}, "on_each_pair's_order": {"agree": 1, "disagree": 0}, "mean_difference": -0.6, "mean_absolute_difference_as_percent_of_the_mean_size": 1.7, "mean_absolute_difference_in_changes_between_members_as_percent_of_their_mean_size": 7.7}, "ωB97M-V in C-PCM against ωB97M-V": {"on_each_member's_sign": {"agree": 2, "disagree": 0}, "on_each_pair's_order": {"agree": 1, "disagree": 0}, "mean_difference": -4.75, "mean_absolute_difference_as_percent_of_the_mean_size": 13.8, "mean_absolute_difference_in_changes_between_members_as_percent_of_their_mean_size": 19.2}}}]}